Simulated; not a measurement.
{"formula": "PbB4O7", "space_group": "Pmn2_1", "property": "the cohesive energy", "method": {"name": "diffusion Monte Carlo on cohesion, starting from the crystal as relaxed in r²SCAN", "program": "QMCPACK 4.4.0; Quantum ESPRESSO 7.5", "as_run": ["QMCPACK calculated the energy by diffusion Monte Carlo, with the nodes of LDA's orbitals, for the structure that r²SCAN relaxed, and moved no atom."], "by_quantity": ["cohesive energy: diffusion Monte Carlo"], "in_general": "Fixed-node diffusion Monte Carlo on LDA's orbitals with ccECP pseudopotentials, extrapolated from two supercells and two time steps, without vibrations or spin–orbit coupling. In our tests this set-up missed twelve simple crystals' measurements without zero-point energy (Goldzak et al., 2022) by 0.05 eV per atom on average and 0.12 at most. r²SCAN's average was 0.06. This set-up missed some compounds of Ti or later groups' metals by up to 0.8. Quantum ESPRESSO gives the crystal's orbitals and size corrections, and QMCPACK its energy. The free atoms are QMCPACK's on PySCF's orbitals, or PySCF's alone for H, Li, Be, Na and Mg. Our own scripts extrapolate the energies.", "caveats": ["In our tests, compounds of Ga, Ge, In, Sn, Pb and Bi, whose pseudopotentials have the outer d shell in the core, were bound from 0.5 eV too strongly to 1.2 too weakly for each such atom, so the cohesive energy of PbB₄O₇ may be off by up to 0.10 eV per atom, beyond its error.", "Spin–orbit coupling, which is left out, lowers the free atoms by about 0.12 eV per atom, by measured or calculated levels, so the cohesive energy of PbB₄O₇ is too high by up to about that much, here and in a functional alike.", "The error is that of the walks' statistics and of the extrapolation from two supercells to an endless crystal, with an allowance for the fixed nodes and the pseudopotentials. That allowance, 0.06 eV per atom, mostly cancels between two forms of one formula. But a run scatters by about 0.02, or about its statistical error where that is larger, and such scatter doesn't cancel."]}, "notes": ["QMCPACK calculated the energy by diffusion Monte Carlo, with the nodes of LDA's orbitals, for the structure that r²SCAN relaxed, and moved no atom.", "The error is that of the walks' statistics and of the extrapolation from two supercells to an endless crystal, with an allowance for the fixed nodes and the pseudopotentials. That allowance, 0.06 eV per atom, mostly cancels between two forms of one formula. But a run scatters by about 0.02, or about its statistical error where that is larger, and such scatter doesn't cancel. The statistical error is a chosen aim, which longer walks would lower."], "caution": "Some of these results are doubtful; see the notes after them.", "values": {"cohesive_energy_by_diffusion_Monte_Carlo_in_eV_per_atom": 6.4, "correction_by_diffusion_Monte_Carlo_to_the_cohesive_energy_in_eV_per_atom": null}, "structure": {"cell": {"a": 10.858, "b": 4.46, "c": 4.249}, "sites": [["Pb", "2a", 0, 0.1962, 0], ["B", "4b", 0.1221, 0.6741, 0.4926], ["B", "4b", 0.2485, 0.8233, 0.9653], ["O", "2a", 0, 0.7641, 0.3852], ["O", "4b", 0.1367, 0.7304, 0.8245], ["O", "4b", 0.1446, 0.3609, 0.419], ["O", "4b", 0.2194, 0.872, 0.3197]], "relaxed_in": "r²SCAN", "starting_structure": "a measured one from the Crystallography Open Database"}, "notes_on_the_results": {"notes": ["Cohesive energy by diffusion Monte Carlo: 6.40 ± 0.08 eV per atom, from free atoms with the same pseudopotentials, without zero-point motion.", "r²SCAN itself gives 6.38 eV per atom. The difference, 0.02, doesn't count as a correction, since this set-up may have a larger error for such a compound.", "The walks were in supercells of 24 and 72 atoms at a time step of 0.025 Ha⁻¹, and in the smaller at 0.05 too. Their cohesive energies were first corrected in LDA, by +0.018 and −0.006 eV per atom for their k-points, and by −0.331 and −0.110 for their size, after Kwee, Zhang and Krakauer (2008). The extrapolation to an endless crystal then changes the larger's by +0.036, and that to no time step by −0.049. The walks' statistics alone give an error of 0.024. In our tests, compounds of Ga, Ge, In, Sn, Pb and Bi, whose pseudopotentials have the outer d shell in the core, were bound from 0.5 eV too strongly to 1.2 too weakly for each such atom, so the cohesive energy of PbB₄O₇ may be off by up to 0.10 eV per atom, beyond its error. Spin–orbit coupling, which is left out, lowers the free atoms by about 0.12 eV per atom, by measured or calculated levels, so the cohesive energy of PbB₄O₇ is too high by up to about that much, here and in a functional alike."], "on_the_method": {"uncertainty_of_the_calculation": {"cohesive energy": "0.08 eV per atom"}}}, "run_times": {"this_calculation": ["Quantum ESPRESSO, LDA ground states without and with the KZK finite-size correction (24 atoms, 72 k-points, 420 Ry cutoff): 6.3 min on 32 vCPUs (Intel Xeon)."]}}